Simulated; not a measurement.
{"formula": "ZnS", "space_group": "P3m1", "property": "quasiparticle band gap", "method": {"name": "G₀W₀ from r²SCAN, without phonons or spin–orbit coupling, but for the values that name the coupling", "program": "dft", "known_error": "In our tests on 44 semiconductors without heavy atoms, none an oxide, G₀W₀ from r²SCAN missed the measured band gap by 0.15 eV on average, and was more often too wide."}, "notes": ["For the gap with spin–orbit coupling, each band edge is moved as the coupling moves it in r²SCAN.", "Excitons absorb light below this gap: by some tens of meV in a covalent semiconductor, by up to several tenths of an eV in an oxide, and by 1 to 4 eV where molecular ions or separate groups, such as NO₂⁻ or VO₄³⁻, hold them.", "The DFT code gives the quasiparticle levels, and our own scripts extrapolate them in plane waves and k-points and interpolate them onto a denser mesh of k-points."], "values": {"band_gap_eV": 3.65, "gap_type": "direct", "valence_top_at": "Γ", "conduction_bottom_at": "Γ", "least_direct_gap_eV": 3.65, "numerical_error_eV": 0.06, "quasiparticle_weight_at_valence_top": 0.78, "quasiparticle_weight_at_conduction_bottom": 0.82, "gap_between_the_same_states_in_r²SCAN_eV": 2.72, "gap_between_the_same_states_with_bare_exchange_eV": 10.0, "band_gap_with_spin_orbit_eV": 3.64, "least_direct_gap_with_spin_orbit_eV": 3.64}, "measured": ["Measured on ZnS (phase not stated): band gap 3.6 eV (bulk).", "Measured on ZnS (sphalerite, F-43m): band gap 3.67 eV.", "Measured on ZnS (zinc blende, F-43m): band gap 3.68 eV (direct, bulk).", "Measured on ZnS (β, F-43m): band gap 3.6 eV (0 K).", "Measured on ZnS (phase not stated): band gap 3.6 eV (300 K)."], "structure": {"cell": {"a": 3.81, "c": 24.91}, "sites": [["Zn", "1a", 0, 0, 0], ["Zn", "1a", 0, 0, 0.2504], ["Zn", "1a", 0, 0, 0.6253], ["Zn", "1b", "1/3", "2/3", 0.1251], ["Zn", "1b", "1/3", "2/3", 0.3755], ["Zn", "1b", "1/3", "2/3", 0.7502], ["Zn", "1c", "2/3", "1/3", 0.5004], ["Zn", "1c", "2/3", "1/3", 0.8751], ["S", "1a", 0, 0, 0.0937], ["S", "1a", 0, 0, 0.3442], ["S", "1a", 0, 0, 0.719], ["S", "1b", "1/3", "2/3", 0.2189], ["S", "1b", "1/3", "2/3", 0.4691], ["S", "1b", "1/3", "2/3", 0.8439], ["S", "1c", "2/3", "1/3", 0.594], ["S", "1c", "2/3", "1/3", 0.9688]], "relaxed_in": "r²SCAN", "starting_structure": "a calculated one from the Materials Project"}, "ground_state": {"method": "r²SCAN", "program": "dft", "energy_above_hull_meV_per_atom": 0, "band_gap_eV": 2.72, "magnetic_order": "none"}, "notes_on_the_results": {"notes": ["On 49 k-points, with the screening and the empty bands cut off at 100 eV, G₀W₀'s gap is an unconverged 3.65 eV. Extrapolating the mesh, from 25 and 49 points, changes that by 0.00 eV. Extrapolating the basis, by runs with harder PAW files and cutoffs of up to 260 eV on a coarser mesh, and by a remainder that is fitted to higher cutoffs in small cells, changes it by +0.01 eV. The numerical error is about ±0.06 eV, mostly from the basis.", "Spin–orbit coupling changes r²SCAN's gap by under 0.02 eV."]}, "run_times": {"this_property": ["G₀W₀@r²SCAN quasiparticle energies with their ground state, 3 runs (16 atoms): from 23 s (4 k-points, 783 bands, 100 eV screening cutoff) to 80 s (9 k-points, 783 bands, 100 eV screening cutoff) on 4 vCPUs, summing to 2.3 min.", "G₀W₀@r²SCAN quasiparticle energies with their ground state, 3 runs (16 atoms): from 26 s (4 k-points, 1,611 bands, 165 eV screening cutoff) to 87 s (49 k-points, 783 bands, 100 eV screening cutoff) on 16 vCPUs (AMD EPYC), summing to 2.5 min.", "G₀W₀@r²SCAN quasiparticle energies with their ground state (16 atoms, 4 k-points, 3,085 bands, 260 eV screening cutoff): 37 s on 60 vCPUs (Intel Xeon).", "r²SCAN single point with band energies (16 atoms, 36 k-points, bands at 7 k-points): 12 s on 4 vCPUs (Intel Xeon).", "r²SCAN+SOC single point with band energies (16 atoms, 36 k-points, with a search for the band edges over many further k-points): 14 s on 16 vCPUs (AMD EPYC).", "Together these used 90 vCPU-minutes."]}}